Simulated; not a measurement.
{"formula": "Ti3AlC2", "space_group": "P6_3/mmc", "property": "sound speeds, the Debye temperature, and rough estimates of the thermal conductivity", "method": {"name": "Christoffel's equation for sound, starting from the crystal as relaxed in revTPSS", "program": "VASP 6.6.1", "run_in": "revTPSS", "by_quantity": ["Debye temperature, longitudinal speed of sound, transverse speed of sound: revTPSS, from the elastic constants"], "in_general": "The elastic constants, from strained cells in the ground state's own method, give the speeds and the Debye temperature. Cahill's model gives the conductivity of a glass, and Slack's formula a rough one for the crystal, with no scattering calculated and the anharmonicity guessed from Poisson's ratio. In our test on 51 measured crystals, with r²SCAN's elastic constants, Slack's was typically off by a factor of 2.6, either way. The ground state's own program gives the stresses. Our own scripts fit the elastic constants to them, and apply the published formulas."}, "structure": {"cell": {"a": 3.063, "c": 18.568}, "sites": [["Ti", "2a", 0, 0, 0], ["Ti", "4f", "1/3", "2/3", 0.1273], ["Al", "2b", 0, 0, 0.25], ["C", "4f", "1/3", "2/3", 0.5693]], "relaxed_in": "revTPSS", "starting_structure": "a calculated one from the Materials Project"}, "values": {"longitudinal_sound_speed_of_a_polycrystal_in_km/s": 9.01, "shear_sound_speed_of_a_polycrystal_in_km/s": 5.63, "Debye_mean_of_the_sound_speeds_in_km/s": 6.2, "highest_sound_speed_in_any_direction_in_km/s": 9.31, "lowest_sound_speed_in_any_direction_in_km/s": 5.49, "acoustic_impedance_of_a_polycrystal_in_MRayl": 38.6, "Debye_temperature_from_the_elastic_constants_in_K": 793, "least_lattice_thermal_conductivity_at_300_K_by_Cahill's_model_in_W/(m_K)": 1.48, "lattice_thermal_conductivity_at_300_K_by_Slack's_formula_in_W/(m_K)": null}, "notes_on_the_results": {"notes": ["Sound, from the elastic constants by VASP's revTPSS: in a polycrystal 9.01 km/s lengthwise and 5.63 in shear, from a bulk modulus of 167 GPa, a shear modulus of 136 GPa and a density of 4.28 g/cm³. Its acoustic impedance is 38.6 MRayl.", "The three waves' speeds in km/s are 9.31, 5.85 and 5.49 along a; 8.51, 5.49 and 5.49 along c. Over all directions they range from 5.49 to 9.31.", "Debye temperature: 793 K, from a mean speed of 6.20 km/s, which is over the single crystal's directions and weights the slowest waves most.", "Cahill's model gives 1.48 W/(m K) at 300 K for the conductivity that its lattice would have as a glass, which is roughly the least that it could have.", "In revTPSS it is a metal, whose electrons carry and scatter heat, so Slack's estimate is left out."]}, "run_times": {"this_calculation": ["The learned potential PET-OMat, finite-difference Hessian to precondition DFT's relaxation, 4 runs (12 atoms): 12 to 13 s each on 4 vCPUs (AMD EPYC), summing to 51 s.", "VASP, revTPSS relaxation in a fixed cell for the elastic constants, 2 runs (12 atoms, 1,444 k-points): 11 min (3 steps) and 16 min (4 steps) on 16 vCPUs (AMD EPYC).", "VASP, revTPSS relaxation in a fixed cell for the elastic constants, 2 runs (12 atoms, 1,444 k-points, 3 steps): 24 to 26 min each on 32 vCPUs (AMD EPYC).", "Together these used 34 vCPU-hours."]}}